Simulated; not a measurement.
{"material": "amorphous Si₀.₉Mg₀.₁O₁.₉ on SiGe₃", "family": "amorphous insulators on silicon, germanium and other cubic channels", "design": {"channel": "SiGe3", "host": "Si", "guest": "Mg", "share": 0.1, "nitrogen": 0}, "what": "one periodic stack of amorphous Si₀.₉Mg₀.₁O₁.₉ and SiGe₃(001), with two interfaces", "formula": "Mg5Ge64O107Si67", "method": "A stack is periodic, with two abrupt interfaces on SiGe₃(001), and has no native oxide, interlayer, hydrogen or fixed charge. The insulator has just enough extra anions to take the electrons of the faces' cut bonds. The channel is an unstrained, ordered cell of eight atoms, and not a random alloy. The insulator was melted and quenched between the faces by the learned potential PET-MAD, with every mass set to 25 u, under restraints that keep the channel whole, its back bonds free of anions, the anions apart and the film unpolarised. Then r²SCAN relaxed it for up to about eight steps at one k-point, with the channel's inner planes held, and lined up the two sides by the potentials at their atoms. The insulator's edges are medians over 6 cells of the glass alone, which PET-MAD quenched and r²SCAN relaxed. They are from PBE0 with 1/ε∞ of exact exchange, in one snapshot of PET-MAD's zero-point and 300 K vibrations. The channel's edges are HSE06's at r²SCAN's lattice, with the valence edge raised as spin–orbit coupling raises r²SCAN's. The code is our DFT code, but for the channel's lattice and spin–orbit shift and the glass's ε∞, which are VASP's.", "check_against_measurements": {"summary": "This method failed its check, against internal photoemission from one group on 12 channels and photoemission from seven groups on silicon. Between channels, a change in the insulator's conduction edge over the channel's valence edge was 0.68 eV off (root mean square), where 0.5 was allowed and predicting no change gives 0.70. A change of insulator was 0.69 eV off for electrons, against 0.64, and 0.87 for holes, against 0.92. Without silica, both were about twice as far off as predicting no change. Against internal photoemission, the conduction edges of insulators other than silica lay 0.5 eV too low on silicon, on average, and 0.5 eV too high on germanium. Barriers for holes were 0.7 eV too high on average, and Al₂O₃'s and HfO₂'s on silicon 0.9 to 2.3 eV too high. Nine of the alloy channels weren't compared, SiGe among them. The channel's gap, which the barrier for electrons subtracts, is unchecked, as are the density, the permittivity and the bonds.", "properties": {}}, "caveats": ["The potential feels no long-range field, and it sets where the ions near the interface end up, and so the interface's dipole. Melting eight pairs again in r²SCAN moved their mean barriers by up to 0.7 eV, and the standard errors leave that out.", "A stack has a gap if r²SCAN gives it over 0.3 eV at its one k-point. The others are averaged in, and the mean is unsound if they are the majority.", "By our own rule, a cell is partly crystallised if its cations' strongest Bragg peak is over half a perfect crystal's. Glassy ones have 0.15 to 0.4 of it, and some lie between.", "The hybrid's gaps of these glasses can miss those of real films by about 2 eV either way. Silica's is 9.9 eV against a measured 8.9 (Afanas'ev and Stesmans, 2000)."], "this_stack": {"electron_barrier_ev": 3.001, "hole_barrier_ev": 5.053, "r2scan_gap_at_one_k_point_ev": 0.271}, "mean_of_all_stacks": {"electron_barrier_ev": 3.757, "hole_barrier_ev": 4.295, "percent_with_a_gap": 50.0}, "partly_crystallised": false, "strongest_bragg_peak_of_the_cations": 0.203, "mean_atom_of_the_channel_faces": {"bonds_to_insulator_anions": 2.0, "bonds_to_insulator_cations": 0.0, "bonds_along_the_face": 0.0, "share_with_under_four_bonds": 0.125}, "largest_force_left_ev_angstrom": 0.194, "quench_ps": 13.8, "structure_from_learned_potential": {"lattice_angstrom": [[11.229, 0.0, 0.0], [0.0, 11.229, 0.0], [0.0, 0.0, 33.22]], "sites_fractional": [["Ge", 0.9748, 0.96, 0.4134], ["Ge", 0.2879, 0.3504, 0.4469], ["Ge", 0.9867, 0.4697, 0.4206], ["Ge", 0.2819, 0.7839, 0.4251], ["Ge", 0.4833, 0.9958, 0.4136], ["Ge", 0.6916, 0.2093, 0.4364], ["Ge", 0.5091, 0.5211, 0.4192], ["Ge", 0.7745, 0.7333, 0.4192], ["Ge", 0.351, 0.1392, 0.3802], ["Ge", 0.37, 0.6326, 0.3792], ["Ge", 0.8532, 0.1219, 0.3843], ["Ge", 0.8761, 0.6006, 0.3745], ["Si", 0.1447, 0.3604, 0.3863], ["Si", 0.134, 0.8696, 0.3775], ["Si", 0.632, 0.374, 0.3826], ["Si", 0.6283, 0.865, 0.3805], ["Si", 0.2492, 0.0001, 0.3372], ["Si", 0.2471, 0.4968, 0.3406], ["Si", 0.7459, 0.9944, 0.3387], ["Si", 0.7422, 0.4887, 0.3364], ["Ge", 0.0014, 0.2422, 0.3432], ["Ge", 0.0033, 0.7438, 0.3382], ["Ge", 0.4992, 0.2525, 0.3403], ["Ge", 0.5013, 0.7499, 0.3376], ["Ge", 0.1264, 0.1236, 0.2958], ["Ge", 0.3736, 0.3764, 0.2958], ["Ge", 0.1264, 0.6236, 0.2958], ["Ge", 0.3736, 0.8764, 0.2958], ["Ge", 0.6264, 0.1236, 0.2958], ["Ge", 0.8736, 0.3764, 0.2958], ["Ge", 0.6264, 0.6236, 0.2958], ["Ge", 0.8736, 0.8764, 0.2958], ["Ge", 0.0014, 0.9986, 0.2526], ["Ge", 0.2486, 0.2514, 0.2526], ["Ge", 0.0014, 0.4986, 0.2526], ["Ge", 0.2486, 0.7514, 0.2526], ["Ge", 0.5014, 0.9986, 0.2526], ["Ge", 0.7486, 0.2514, 0.2526], ["Ge", 0.5014, 0.4986, 0.2526], ["Ge", 0.7486, 0.7514, 0.2526], ["Ge", 0.3736, 0.1236, 0.2103], ["Ge", 0.3736, 0.6236, 0.2103], ["Ge", 0.8736, 0.1236, 0.2103], ["Ge", 0.8736, 0.6236, 0.2103], ["Si", 0.1264, 0.3764, 0.2103], ["Si", 0.1264, 0.8764, 0.2103], ["Si", 0.6264, 0.3764, 0.2103], ["Si", 0.6264, 0.8764, 0.2103], ["Si", 0.2486, 0.9986, 0.169], ["Si", 0.2486, 0.4986, 0.169], ["Si", 0.7486, 0.9986, 0.169], ["Si", 0.7486, 0.4986, 0.169], ["Ge", 0.0014, 0.2514, 0.169], ["Ge", 0.0014, 0.7514, 0.169], ["Ge", 0.5014, 0.2514, 0.169], ["Ge", 0.5014, 0.7514, 0.169], ["Ge", 0.1264, 0.1236, 0.1268], ["Ge", 0.3736, 0.3764, 0.1268], ["Ge", 0.1264, 0.6236, 0.1268], ["Ge", 0.3736, 0.8764, 0.1268], ["Ge", 0.6264, 0.1236, 0.1268], ["Ge", 0.8736, 0.3764, 0.1268], ["Ge", 0.6264, 0.6236, 0.1268], ["Ge", 0.8736, 0.8764, 0.1268], ["Ge", 0.0092, 0.9963, 0.0818], ["Ge", 0.2542, 0.2455, 0.0856], ["Ge", 0.9985, 0.5033, 0.083], ["Ge", 0.2433, 0.7534, 0.0803], ["Ge", 0.5073, 0.9992, 0.0852], ["Ge", 0.7459, 0.2579, 0.082], ["Ge", 0.4992, 0.5006, 0.0828], ["Ge", 0.7537, 0.7501, 0.0844], ["Ge", 0.3877, 0.1242, 0.043], ["Ge", 0.363, 0.6153, 0.0394], ["Ge", 0.8788, 0.1277, 0.0434], ["Ge", 0.8736, 0.633, 0.0381], ["Si", 0.157, 0.3994, 0.0488], ["Si", 0.1401, 0.8868, 0.0328], ["Si", 0.6336, 0.3969, 0.0384], ["Si", 0.6401, 0.8848, 0.0447], ["Si", 0.3154, 0.9774, 0.9972], ["Si", 0.2983, 0.4955, 0.9817], ["Si", 0.7731, 0.9912, 0.0014], ["Si", 0.7209, 0.5517, 0.9948], ["Ge", 0.0244, 0.268, 0.0193], ["Ge", 0.9777, 0.7826, 0.9943], ["Ge", 0.4908, 0.2784, 0.0018], ["Ge", 0.5075, 0.7543, 0.0098], ["O", 0.2947, 0.3286, 0.6297], ["O", 0.0566, 0.0028, 0.4568], ["O", 0.1601, 0.7536, 0.7748], ["O", 0.7157, 0.9157, 0.8729], ["O", 0.7526, 0.5298, 0.6316], ["O", 0.6015, 0.5601, 0.531], ["Si", 0.0707, 0.0764, 0.5809], ["O", 0.6476, 0.3868, 0.5798], ["O", 0.7153, 0.1719, 0.5854], ["O", 0.4592, 0.3893, 0.6771], ["O", 0.1462, 0.4361, 0.5857], ["O", 0.0413, 0.5758, 0.7274], ["O", 0.5609, 0.525, 0.8548], ["O", 0.855, 0.7976, 0.5679], ["O", 0.9884, 0.7289, 0.9439], ["O", 0.3432, 0.5984, 0.8626], ["O", 0.2363, 0.6918, 0.7058], ["Si", 0.9706, 0.9096, 0.684], ["O", 0.0821, 0.7738, 0.5815], ["O", 0.0865, 0.0886, 0.8497], ["O", 0.7563, 0.631, 0.4618], ["O", 0.1043, 0.2067, 0.5986], ["O", 0.3733, 0.3739, 0.9851], ["O", 0.7976, 0.3212, 0.5264], ["O", 0.7042, 0.0473, 0.7587], ["O", 0.9736, 0.3984, 0.9104], ["Si", 0.1163, 0.7076, 0.7304], ["O", 0.7553, 0.977, 0.6289], ["O", 0.9028, 0.3741, 0.454], ["O", 0.8085, 0.6454, 0.6993], ["Si", 0.3131, 0.6974, 0.664], ["Si", 0.045, 0.7503, 0.8997], ["Si", 0.1032, 0.373, 0.9366], ["Si", 0.9145, 0.3098, 0.4979], ["O", 0.4458, 0.1123, 0.5364], ["O", 0.2446, 0.7852, 0.6344], ["O", 0.8879, 0.0682, 0.8968], ["O", 0.3394, 0.5727, 0.942], ["O", 0.8512, 0.4553, 0.7393], ["Si", 0.9114, 0.5425, 0.705], ["Si", 0.781, 0.0468, 0.5877], ["Si", 0.6739, 0.16, 0.7307], ["O", 0.1727, 0.4727, 0.8957], ["O", 0.7534, 0.2639, 0.7508], ["Mg", 0.6963, 0.805, 0.8312], ["O", 0.9044, 0.6727, 0.7818], ["O", 0.5154, 0.754, 0.8339], ["O", 0.3048, 0.8537, 0.5586], ["O", 0.6689, 0.1411, 0.8931], ["O", 0.4379, 0.611, 0.7885], ["O", 0.184, 0.7113, 0.9034], ["O", 0.1405, 0.1999, 0.7428], ["O", 0.8986, 0.6958, 0.6339], ["O", 0.9535, 0.0652, 0.7685], ["O", 0.5377, 0.2056, 0.7258], ["Si", 0.4786, 0.3387, 0.7223], ["Si", 0.0205, 0.0246, 0.8889], ["O", 0.7025, 0.0656, 0.9677], ["O", 0.5481, 0.2349, 0.954], ["Si", 0.8815, 0.4704, 0.6195], ["O", 0.2486, 0.4779, 0.4757], ["O", 0.2749, 0.169, 0.8068], ["O", 0.9489, 0.4748, 0.6641], ["O", 0.2315, 0.7175, 0.4704], ["O", 0.6226, 0.7622, 0.7658], ["O", 0.6827, 0.7772, 0.512], ["O", 0.4779, 0.3534, 0.5254], ["O", 0.2958, 0.0915, 0.8821], ["Si", 0.3861, 0.4387, 0.6371], ["Si", 0.5397, 0.447, 0.556], ["O", 0.9305, 0.1681, 0.4918], ["Si", 0.7, 0.4992, 0.8472], ["O", 0.8856, 0.8386, 0.4316], ["O", 0.1806, 0.9743, 0.7532], ["O", 0.0882, 0.0523, 0.533], ["O", 0.757, 0.4215, 0.8826], ["O", 0.9598, 0.4852, 0.8231], ["O", 0.5977, 0.9233, 0.6853], ["O", 0.9855, 0.6729, 0.864], ["O", 0.1096, 0.5919, 0.5258], ["Si", 0.3883, 0.234, 0.5235], ["O", 0.0235, 0.7996, 0.7102], ["Si", 0.9555, 0.7908, 0.6025], ["Si", 0.2458, 0.8728, 0.7803], ["Mg", 0.0878, 0.4093, 0.8506], ["O", 0.8683, 0.8966, 0.9843], ["O", 0.7976, 0.1005, 0.8277], ["Mg", 0.7929, 0.7743, 0.7492], ["O", 0.1575, 0.4664, 0.9706], ["O", 0.0339, 0.0331, 0.6966], ["O", 0.383, 0.8376, 0.7687], ["Si", 0.0755, 0.0693, 0.7418], ["Si", 0.7229, 0.9851, 0.6753], ["O", 0.7145, 0.9721, 0.5525], ["O", 0.944, 0.5328, 0.5805], ["O", 0.1977, 0.2689, 0.9206], ["Si", 0.0548, 0.4858, 0.5526], ["O", 0.4528, 0.4759, 0.595], ["Si", 0.8303, 0.3981, 0.9238], ["O", 0.3908, 0.8899, 0.4411], ["O", 0.7956, 0.5038, 0.9556], ["O", 0.7258, 0.1248, 0.687], ["O", 0.8611, 0.3353, 0.6055], ["Si", 0.5408, 0.8332, 0.6506], ["O", 0.251, 0.9338, 0.8246], ["O", 0.4436, 0.7501, 0.6741], ["Si", 0.2371, 0.2679, 0.7728], ["O", 0.5315, 0.6256, 0.4609], ["O", 0.9245, 0.0632, 0.5843], ["O", 0.7685, 0.6286, 0.8435], ["Si", 0.9108, 0.6222, 0.8261], ["Si", 0.7854, 0.864, 0.5313], ["O", 0.1592, 0.9845, 0.603], ["O", 0.1, 0.0584, 0.9278], ["Si", 0.7676, 0.6612, 0.6502], ["Mg", 0.4375, 0.9614, 0.5627], ["Si", 0.226, 0.127, 0.9234], ["O", 0.8291, 0.9074, 0.6994], ["O", 0.1565, 0.3703, 0.795], ["Si", 0.6417, 0.6453, 0.493], ["O", 0.0203, 0.3754, 0.5228], ["O", 0.7177, 0.4333, 0.8046], ["Si", 0.2065, 0.3064, 0.5917], ["Si", 0.462, 0.6154, 0.8373], ["O", 0.0513, 0.5847, 0.4494], ["O", 0.6187, 0.6508, 0.984], ["O", 0.5874, 0.0866, 0.441], ["O", 0.0321, 0.8837, 0.8832], ["O", 0.818, 0.8841, 0.7948], ["Si", 0.2065, 0.8487, 0.5917], ["O", 0.3229, 0.2314, 0.4787], ["O", 0.4072, 0.8698, 0.9856], ["Si", 0.6742, 0.1809, 0.9394], ["O", 0.5891, 0.4258, 0.7394], ["O", 0.9756, 0.8952, 0.6367], ["O", 0.4347, 0.3867, 0.4325], ["Si", 0.9893, 0.0366, 0.4981], ["O", 0.2786, 0.2704, 0.5528], ["Si", 0.7619, 0.0473, 0.8721], ["Si", 0.1631, 0.5933, 0.4804], ["Si", 0.7208, 0.4006, 0.758], ["O", 0.7819, 0.2777, 0.9448], ["Si", 0.8226, 0.0237, 0.7875], ["Si", 0.4912, 0.7488, 0.782], ["Si", 0.2292, 0.0704, 0.8394], ["Mg", 0.0176, 0.4486, 0.7706], ["O", 0.3199, 0.5599, 0.6504], ["O", 0.5025, 0.8994, 0.6117], ["O", 0.3528, 0.3249, 0.7485], ["O", 0.0255, 0.2815, 0.9677], ["O", 0.656, 0.7416, 0.6439], ["O", 0.3013, 0.0745, 0.9608], ["Si", 0.2587, 0.5889, 0.9017], ["O", 0.8883, 0.9331, 0.5056], ["Si", 0.7576, 0.302, 0.5729]]}, "structure_after_r2scan": {"lattice_angstrom": [[11.229, 0.0, 0.0], [0.0, 11.229, 0.0], [0.0, 0.0, 33.22]], "sites_fractional": [["Ge", 0.9691, 0.9612, 0.4148], ["Ge", 0.2725, 0.3625, 0.4465], ["Ge", 0.9772, 0.4807, 0.4193], ["Ge", 0.2777, 0.7863, 0.4244], ["Ge", 0.4832, 0.9914, 0.4155], ["Ge", 0.6865, 0.202, 0.4414], ["Ge", 0.5035, 0.5198, 0.4175], ["Ge", 0.7675, 0.7378, 0.4213], ["Ge", 0.3614, 0.1314, 0.3782], ["Ge", 0.3657, 0.6341, 0.3784], ["Ge", 0.8477, 0.1238, 0.3861], ["Ge", 0.8659, 0.6071, 0.3737], ["Si", 0.1351, 0.3664, 0.3853], ["Si", 0.1294, 0.8739, 0.3785], ["Si", 0.6351, 0.3683, 0.3846], ["Si", 0.6254, 0.866, 0.3795], ["Si", 0.2465, 0.0001, 0.3372], ["Si", 0.2445, 0.4976, 0.34], ["Si", 0.7461, 0.9965, 0.3393], ["Si", 0.737, 0.4864, 0.3364], ["Ge", 0.9959, 0.24, 0.3431], ["Ge", 0.0017, 0.7454, 0.3386], ["Ge", 0.5001, 0.2568, 0.3404], ["Ge", 0.4997, 0.7501, 0.3371], ["Ge", 0.1264, 0.1236, 0.2958], ["Ge", 0.3736, 0.3764, 0.2958], ["Ge", 0.1264, 0.6236, 0.2958], ["Ge", 0.3736, 0.8764, 0.2958], ["Ge", 0.6264, 0.1236, 0.2958], ["Ge", 0.8736, 0.3764, 0.2958], ["Ge", 0.6264, 0.6236, 0.2958], ["Ge", 0.8736, 0.8764, 0.2958], ["Ge", 0.0014, 0.9986, 0.2526], ["Ge", 0.2486, 0.2514, 0.2526], ["Ge", 0.0014, 0.4986, 0.2526], ["Ge", 0.2486, 0.7514, 0.2526], ["Ge", 0.5014, 0.9986, 0.2526], ["Ge", 0.7486, 0.2514, 0.2526], ["Ge", 0.5014, 0.4986, 0.2526], ["Ge", 0.7486, 0.7514, 0.2526], ["Ge", 0.3736, 0.1236, 0.2103], ["Ge", 0.3736, 0.6236, 0.2103], ["Ge", 0.8736, 0.1236, 0.2103], ["Ge", 0.8736, 0.6236, 0.2103], ["Si", 0.1264, 0.3764, 0.2103], ["Si", 0.1264, 0.8764, 0.2103], ["Si", 0.6264, 0.3764, 0.2103], ["Si", 0.6264, 0.8764, 0.2103], ["Si", 0.2486, 0.9986, 0.169], ["Si", 0.2486, 0.4986, 0.169], ["Si", 0.7486, 0.9986, 0.169], ["Si", 0.7486, 0.4986, 0.169], ["Ge", 0.0014, 0.2514, 0.169], ["Ge", 0.0014, 0.7514, 0.169], ["Ge", 0.5014, 0.2514, 0.169], ["Ge", 0.5014, 0.7514, 0.169], ["Ge", 0.1264, 0.1236, 0.1268], ["Ge", 0.3736, 0.3764, 0.1268], ["Ge", 0.1264, 0.6236, 0.1268], ["Ge", 0.3736, 0.8764, 0.1268], ["Ge", 0.6264, 0.1236, 0.1268], ["Ge", 0.8736, 0.3764, 0.1268], ["Ge", 0.6264, 0.6236, 0.1268], ["Ge", 0.8736, 0.8764, 0.1268], ["Ge", 0.0042, 0.001, 0.0822], ["Ge", 0.2506, 0.2476, 0.0865], ["Ge", 0.9963, 0.5013, 0.0823], ["Ge", 0.2402, 0.7529, 0.0807], ["Ge", 0.5015, 0.0059, 0.0843], ["Ge", 0.743, 0.2606, 0.0823], ["Ge", 0.4942, 0.5042, 0.0822], ["Ge", 0.7507, 0.7529, 0.0841], ["Ge", 0.3766, 0.1299, 0.041], ["Ge", 0.3589, 0.6204, 0.0374], ["Ge", 0.876, 0.1334, 0.0422], ["Ge", 0.8689, 0.632, 0.0373], ["Si", 0.164, 0.4024, 0.0482], ["Si", 0.132, 0.8858, 0.0349], ["Si", 0.6271, 0.398, 0.0381], ["Si", 0.6375, 0.8919, 0.0446], ["Si", 0.2972, 0.978, 0.9981], ["Si", 0.2932, 0.5115, 0.978], ["Si", 0.7691, 0.9965, 0.001], ["Si", 0.7113, 0.555, 0.9953], ["Ge", 0.0161, 0.2864, 0.0201], ["Ge", 0.9703, 0.7859, 0.9956], ["Ge", 0.4782, 0.2884, 0.0015], ["Ge", 0.5027, 0.764, 0.0105], ["O", 0.2683, 0.3432, 0.63], ["O", 0.0431, 0.0029, 0.46], ["O", 0.1222, 0.7759, 0.7722], ["O", 0.6514, 0.9263, 0.8642], ["O", 0.7264, 0.5431, 0.6288], ["O", 0.5625, 0.5895, 0.531], ["Si", 0.0317, 0.1005, 0.5824], ["O", 0.6293, 0.415, 0.5726], ["O", 0.675, 0.1965, 0.5852], ["O", 0.4219, 0.4158, 0.6803], ["O", 0.1354, 0.4522, 0.5815], ["O", 0.0065, 0.6013, 0.7249], ["O", 0.5321, 0.5216, 0.847], ["O", 0.8163, 0.8244, 0.5643], ["O", 0.9854, 0.7309, 0.9452], ["O", 0.3111, 0.5769, 0.8552], ["O", 0.1963, 0.7197, 0.7015], ["Si", 0.9289, 0.9329, 0.6818], ["O", 0.0424, 0.8051, 0.5773], ["O", 0.0395, 0.096, 0.849], ["O", 0.7415, 0.647, 0.4664], ["O", 0.0686, 0.2314, 0.5992], ["O", 0.3733, 0.3923, 0.9804], ["O", 0.7809, 0.3223, 0.5242], ["O", 0.6694, 0.0694, 0.7579], ["O", 0.9524, 0.3985, 0.907], ["Si", 0.0788, 0.7339, 0.7274], ["O", 0.7124, 0.9959, 0.6259], ["O", 0.8846, 0.3963, 0.4532], ["O", 0.7781, 0.6627, 0.6956], ["Si", 0.2728, 0.7151, 0.6598], ["Si", 0.0292, 0.763, 0.9002], ["Si", 0.0795, 0.3963, 0.9401], ["Si", 0.8982, 0.3256, 0.4956], ["O", 0.4345, 0.1316, 0.5341], ["O", 0.2064, 0.8008, 0.6291], ["O", 0.8473, 0.0276, 0.8935], ["O", 0.3269, 0.5817, 0.9353], ["O", 0.8184, 0.4787, 0.7379], ["Si", 0.8801, 0.5587, 0.7025], ["Si", 0.7407, 0.0708, 0.586], ["Si", 0.6349, 0.1789, 0.7291], ["O", 0.1513, 0.4627, 0.8959], ["O", 0.7228, 0.2834, 0.7439], ["Mg", 0.652, 0.8122, 0.8244], ["O", 0.8726, 0.6843, 0.7825], ["O", 0.4724, 0.751, 0.8312], ["O", 0.2636, 0.8904, 0.5558], ["O", 0.6444, 0.1443, 0.8929], ["O", 0.4026, 0.6171, 0.7819], ["O", 0.1565, 0.6986, 0.8937], ["O", 0.1056, 0.2186, 0.7411], ["O", 0.8633, 0.7151, 0.6287], ["O", 0.9191, 0.0814, 0.7664], ["O", 0.4988, 0.2272, 0.7276], ["Si", 0.4408, 0.3611, 0.7251], ["Si", 0.9874, 0.0305, 0.8902], ["O", 0.6956, 0.0671, 0.9667], ["O", 0.5327, 0.2327, 0.9549], ["Si", 0.8563, 0.4845, 0.6172], ["O", 0.2287, 0.4866, 0.476], ["O", 0.2248, 0.1938, 0.8084], ["O", 0.921, 0.4905, 0.6622], ["O", 0.2253, 0.7251, 0.4703], ["O", 0.5852, 0.7773, 0.7653], ["O", 0.6471, 0.8043, 0.508], ["O", 0.4391, 0.3776, 0.5278], ["O", 0.2423, 0.1177, 0.8839], ["Si", 0.3541, 0.4571, 0.6382], ["Si", 0.5091, 0.4719, 0.556], ["O", 0.9265, 0.1885, 0.4852], ["Si", 0.6749, 0.5057, 0.8457], ["O", 0.8829, 0.8379, 0.4329], ["O", 0.1462, 0.9933, 0.75], ["O", 0.0517, 0.0689, 0.5353], ["O", 0.7317, 0.4324, 0.8822], ["O", 0.9355, 0.5199, 0.8301], ["O", 0.5565, 0.9337, 0.6816], ["O", 0.9361, 0.7264, 0.8649], ["O", 0.0892, 0.6092, 0.524], ["Si", 0.364, 0.2489, 0.5242], ["O", 0.9795, 0.8219, 0.7086], ["Si", 0.9163, 0.816, 0.5988], ["Si", 0.2095, 0.8943, 0.7787], ["Mg", 0.0445, 0.4116, 0.8527], ["O", 0.863, 0.9005, 0.9836], ["O", 0.7675, 0.11, 0.8269], ["Mg", 0.7601, 0.7872, 0.7462], ["O", 0.149, 0.4949, 0.9698], ["O", 0.9956, 0.0544, 0.6942], ["O", 0.3451, 0.8508, 0.7679], ["Si", 0.0405, 0.0889, 0.7394], ["Si", 0.6787, 0.0016, 0.6723], ["O", 0.6772, 0.9993, 0.5495], ["O", 0.927, 0.5461, 0.5798], ["O", 0.1712, 0.28, 0.9386], ["Si", 0.0368, 0.5022, 0.5509], ["O", 0.4336, 0.4927, 0.5984], ["Si", 0.8104, 0.4029, 0.9228], ["O", 0.3867, 0.8899, 0.442], ["O", 0.7768, 0.5089, 0.9541], ["O", 0.6739, 0.1399, 0.6844], ["O", 0.8329, 0.3504, 0.6032], ["Si", 0.5048, 0.843, 0.6463], ["O", 0.2157, 0.9583, 0.8226], ["O", 0.4052, 0.7628, 0.6693], ["Si", 0.1926, 0.2909, 0.7729], ["O", 0.5181, 0.6346, 0.4568], ["O", 0.8846, 0.0914, 0.5847], ["O", 0.7308, 0.6419, 0.8427], ["Si", 0.8753, 0.6507, 0.8292], ["Si", 0.7483, 0.8926, 0.5277], ["O", 0.1193, 0.0086, 0.6054], ["O", 0.0421, 0.1012, 0.9283], ["Si", 0.736, 0.6758, 0.6465], ["Mg", 0.408, 0.98, 0.5589], ["Si", 0.1817, 0.1403, 0.9281], ["O", 0.7874, 0.9297, 0.6967], ["O", 0.1083, 0.3921, 0.7938], ["Si", 0.6157, 0.6655, 0.492], ["O", 0.9996, 0.3919, 0.5218], ["O", 0.7066, 0.4381, 0.8039], ["Si", 0.1817, 0.319, 0.5915], ["Si", 0.4286, 0.6092, 0.8309], ["O", 0.042, 0.5995, 0.4464], ["O", 0.6108, 0.6554, 0.985], ["O", 0.5812, 0.0786, 0.4451], ["O", 0.0513, 0.9023, 0.8927], ["O", 0.783, 0.8979, 0.7906], ["Si", 0.1671, 0.8771, 0.5891], ["O", 0.2969, 0.2453, 0.48], ["O", 0.3955, 0.8768, 0.9864], ["Si", 0.6578, 0.1813, 0.9392], ["O", 0.5552, 0.4439, 0.7429], ["O", 0.9324, 0.9164, 0.6345], ["O", 0.4213, 0.3935, 0.4336], ["Si", 0.966, 0.0533, 0.497], ["O", 0.2539, 0.2617, 0.5557], ["Si", 0.7217, 0.0453, 0.8686], ["Si", 0.1487, 0.6062, 0.4793], ["Si", 0.6919, 0.4163, 0.7567], ["O", 0.7645, 0.2791, 0.9416], ["Si", 0.789, 0.0387, 0.7853], ["Si", 0.451, 0.7577, 0.7798], ["Si", 0.1838, 0.0907, 0.8401], ["Mg", 0.9803, 0.5014, 0.7748], ["O", 0.2779, 0.5758, 0.6481], ["O", 0.4706, 0.9069, 0.6066], ["O", 0.3141, 0.3468, 0.7509], ["O", 0.9759, 0.3551, 0.9747], ["O", 0.6204, 0.751, 0.6413], ["O", 0.2531, 0.0583, 0.9597], ["Si", 0.2374, 0.581, 0.8969], ["O", 0.8501, 0.9648, 0.5023], ["Si", 0.7308, 0.3192, 0.5698]]}, "definitions": "The barrier for holes is the channel's valence edge less the insulator's, and that for electrons is the insulator's conduction edge less the channel's. By our own rule, the glass's valence edge passes over one filled level for every 20 anions, which in oxides usually puts it 0.2 to 0.7 eV under the highest, and with nitrogen can put it further. Its conduction edge passes over up to as many empty levels that are spread over fewer than ten atoms.", "run_times": ["r²SCAN and HSE06 on the channel's crystal in our DFT code (8 atoms): 227 s on 16 vCPUs (AMD EPYC).", "melt, quench and vibrations of the glass with PET-MAD, 6 runs (116 atoms): 1,085 to 1,237 s each on 4 vCPUs (Intel Xeon).", "r²SCAN relaxation of the glass in our DFT code, 6 runs (116 atoms): 180 to 485 s each on 16 vCPUs (AMD EPYC, Intel Xeon).", "levels of the glass in our DFT code, once with HSE06 and twice with dielectric-dependent PBE0, 6 runs (116 atoms): 208 to 313 s each on 16 vCPUs (AMD EPYC).", "melt and quench of the insulator on the channel with PET-MAD, 10 runs (243 atoms): 544 to 1,040 s each on 16 vCPUs (AMD EPYC, Intel Xeon).", "r²SCAN relaxation of the stack in our DFT code, 10 runs (243 atoms): 198 to 669 s each on 16 vCPUs (AMD EPYC, Intel Xeon)."]}